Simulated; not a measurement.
{"formula": "CuPO3", "space_group": "R-3", "property": "electric field gradients and quadrupole couplings", "method": {"name": "r²SCAN", "program": "dft", "known_error": "In our tests on 74 crystals, 83 quadrupole couplings of various elements lay typically 10% from the measured ones, and within 25% four times in five, though small ones can be far off."}, "notes": ["The gradients are for atoms at rest. Vzz is the tensor's principal value of largest size. A coupling is the size of eQVzz/h, for the isotope's tabulated quadrupole moment Q (Stone, IAEA, INDC(NDS)-0833, 2021). A site's number counts its element's sites in the structure's order.", "The remaining notes are on the crystal's structure and ground state.", "r²SCAN binds monovalent Cu in oxides too weakly against divalent Cu and the metal, by about 0.1 eV for each Cu atom in our test against measurement. So it makes Cu₂O unstable against CuO and Cu, though the real one is stable.", "r²SCAN puts Cu's and Ag's filled d levels too high, so such a compound's gap is typically 0.8 to 1.5 eV too narrow, and can close."], "caution": "The crystal's structure or ground state is in some doubt; see the notes after the results.", "values": {"sites": {"Cu": {"Vzz_1e21_V_per_m2": -6.94, "asymmetry": 0.44, "Vzz_axis": "towards a neighbouring O", "isotope": "63Cu", "quadrupole_coupling_size_MHz": 36.9, "highest_NQR_line_MHz": 19.1}, "P": {"Vzz_1e21_V_per_m2": -6.84, "asymmetry": 0.58}, "O1": {"Vzz_1e21_V_per_m2": 9.55, "asymmetry": 0.36, "isotope": "17O", "quadrupole_coupling_size_MHz": 5.91, "highest_NQR_line_MHz": 1.73}, "O2": {"Vzz_1e21_V_per_m2": 14.6, "asymmetry": 0.25, "isotope": "17O", "quadrupole_coupling_size_MHz": 9.01, "highest_NQR_line_MHz": 2.67}, "O3": {"Vzz_1e21_V_per_m2": 9.0, "asymmetry": 0.53, "isotope": "17O", "quadrupole_coupling_size_MHz": 5.57, "highest_NQR_line_MHz": 1.59}}}, "structure": {"cell": {"a": 16.669, "c": 5.745}, "sites": [["Cu", "18f", -0.0236, 0.3872, -0.0188], ["P", "18f", 0.0514, 0.2005, -0.0112], ["O", "18f", 0.0406, 0.2406, 0.7676], ["O", "18f", 0.0423, 0.8881, 0.9282], ["O", "18f", 0.0919, 0.2614, 0.1968]], "relaxed_in": "r²SCAN", "starting_structure": "a calculated one from the Materials Project"}, "ground_state": {"method": "r²SCAN", "program": "dft", "energy_above_hull_meV_per_atom": 73, "magnetic_order": "none"}, "notes_on_the_results": {"notes": ["By Löwdin's projections, Cu's d orbitals hold 9.71 electrons, and dxy + dx²−y² − (dxz + dyz)/2 − dz² is +0.25, with z along the axis of Vzz. These counts move charge from anions to cations, so they compare only between sites with like neighbours, and to about 0.03 electron. A positive imbalance makes Vzz more positive, but uneven p orbitals, which aren't counted, often outweigh it.", "The remaining notes are on the crystal's structure and ground state.", "The crystal's relaxation moved far from the starting structure."]}, "run_times": {"this_property": ["r²SCAN single point with electric field gradients (30 atoms, 112 k-points): 14 s on 16 vCPUs (AMD EPYC).", "r²SCAN single point (30 atoms, 112 k-points): 16 s on 16 vCPUs (AMD EPYC).", "Together these used 8.0 vCPU-minutes."]}}